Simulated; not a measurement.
{"formula": "La3Ni2PtSn3", "space_group": "P-62m", "property": "Bader charges", "method": {"name": "r²SCAN, with Bader's analysis of the density", "program": "our DFT code", "known_error": "In our tests on over 100 crystals, our DFT code's and VASP's mean charges of an element differed by 0.01 e in the median, and by about 0.3 e at most, in perchlorates, where our DFT code's match a calculation with all the electrons."}, "notes": ["A Bader charge is not an oxidation state: in a salt it's usually smaller, and in an alloy it also counts how the atoms share the space.", "Our own script averages the atoms' charges, and gives any maximum of the density on a bond between two like atoms of a non-metal or metalloid to those atoms.", "Electrons between the atoms, as in an electride, count as an atom's unless the density has a maximum there.", "The values leave out spin–orbit coupling."], "values": {"mean_charges_e": {"La": 1.35, "Ni": -0.91, "Pt": -1.42, "Sn": -0.27}, "mean_basin_volumes_Å3": {"La": 22.3, "Ni": 20.1, "Pt": 24.2, "Sn": 24.6}}, "structure": {"cell": {"a": 7.514, "c": 4.196}, "sites": [["La", "3f", 0.4173, 0, 0], ["Ni", "2d", "1/3", "2/3", 0.5], ["Pt", "1a", 0, 0, 0], ["Sn", "3g", 0.7462, 0, 0.5]], "relaxed_in": "r²SCAN", "starting_structure": "a calculated one from the Open Quantum Materials Database"}, "ground_state": {"method": "r²SCAN", "program": "our DFT code", "energy_above_hull_meV_per_atom": 55, "magnetic_order": "none"}, "run_times": {"this_property": ["Our DFT code, r²SCAN single point with Bader charges (9 atoms, 588 k-points): 42 s on 4 vCPUs (AMD EPYC)."]}}